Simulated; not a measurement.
{"series": "Reduction of Pt(IV) with 1 × chloride, at a net charge of q, to Pt(II), with a proton for each electron", "what_changes": "the net charge q, by protons", "about": "These values are gathered from the members' own records, and the series may have further members that aren't given here. A pair of members is compared in the methods that have both. The methods disagree on it if two put it in opposite orders, each by more than any stated margin, and it's otherwise too close to tell if one is within that margin. Signs are counted likewise. A percentage is null where the mean size is within the margin. Agreement between methods doesn't show that they're right.", "quantities": [{"quantity": "standard potential against the hydrogen electrode, in V, with 12 outer waters", "methods_and_checks": ["Single points in def2-TZVPD and SMD water, with any CCSD(T) in a local approximation (DLPNO) and near its basis limit, on B3LYP-D4's structures and vibrations of the lowest forms that a learned potential proposed, at 25 °C. Any CCSD(T) has ωB97M-V's outer waters. All methods share their arrangements, which scatter by about 6 kJ/mol a solute, so small differences between members may be chance. Against 76 potentials that were measured, or follow from measured constants, ωB97M-V's values with 12 outer waters were 0.20 V off on average (34% of their mean size), with a mean error of +0.12. The other methods' average misses were: PBE0-D3(BJ) 0.19, r²SCAN-D4 0.31, CCSD(T) 0.08 (on 12). Between like-charged cases that differ only in the ion or the ligand, the 104 changes were off by 35% of their measured mean size, and 96% of the 83 of 0.2 V or more had the right sign. Within one oxidation state, the 46 changes were off by 14% of their measured mean size, and 100% of the 35 of 0.2 V or more had the right sign. The check of ωB97M-V, whose marks were 0.3 V, 50% and 85%, was passed."], "members": [{"member": "q = 0", "note": "[PtCl(OH)₃(H₂O)₂] + 2 H⁺ + 2 e⁻ ⇌ [PtCl(OH)(H₂O)₂] + 2 H₂O.", "ωB97M-V": 0.94, "PBE0-D3(BJ)": 0.91, "r²SCAN-D4": 0.61, "CCSD(T)": 0.92}, {"member": "q = −1", "note": "[PtCl(OH)₄(H₂O)]⁻ + 2 H⁺ + 2 e⁻ ⇌ [PtCl(OH)₂(H₂O)]⁻ + 2 H₂O.", "ωB97M-V": 0.98, "PBE0-D3(BJ)": 0.99, "r²SCAN-D4": 0.7, "CCSD(T)": 0.96}, {"member": "q = −2", "note": "[PtCl(OH)₅]²⁻ + 2 H⁺ + 2 e⁻ ⇌ [PtCl(OH)₃]²⁻ + 2 H₂O.", "ωB97M-V": 0.9, "PBE0-D3(BJ)": 0.89, "r²SCAN-D4": 0.62, "CCSD(T)": 0.87}], "agreement": {"margin": 0.05, "all methods": {"on_each_member's_sign": {"agree": 3, "disagree": 0}, "on_each_pair's_order": {"agree": 1, "disagree": 0, "too_close_to_tell": 2}}, "PBE0-D3(BJ) against ωB97M-V": {"on_each_member's_sign": {"agree": 3, "disagree": 0}, "on_each_pair's_order": {"agree": 1, "disagree": 0, "too_close_to_tell": 2}, "mean_difference": -0.01, "mean_absolute_difference_as_percent_of_the_mean_size": 1.8, "mean_absolute_difference_in_changes_between_members_as_percent_of_their_mean_size": 50.0}, "r²SCAN-D4 against ωB97M-V": {"on_each_member's_sign": {"agree": 3, "disagree": 0}, "on_each_pair's_order": {"agree": 1, "disagree": 0, "too_close_to_tell": 2}, "mean_difference": -0.297, "mean_absolute_difference_as_percent_of_the_mean_size": 31.6, "mean_absolute_difference_in_changes_between_members_as_percent_of_their_mean_size": 62.5}, "CCSD(T) against ωB97M-V": {"on_each_member's_sign": {"agree": 3, "disagree": 0}, "on_each_pair's_order": {"agree": 1, "disagree": 0, "too_close_to_tell": 2}, "mean_difference": -0.0233, "mean_absolute_difference_as_percent_of_the_mean_size": 2.5, "mean_absolute_difference_in_changes_between_members_as_percent_of_their_mean_size": 12.5}}}, {"quantity": "standard potential against the hydrogen electrode, in V, with no outer waters", "methods_and_checks": ["Single points in def2-TZVPD and SMD water, with any CCSD(T) in a local approximation (DLPNO) and near its basis limit, on B3LYP-D4's structures and vibrations of the lowest forms that a learned potential proposed, at 25 °C. Each species' form was chosen by ωB97M-V, allowing for outer waters, and so needn't be its lowest without them, or in another method. Against 76 potentials that were measured, or follow from measured constants, ωB97M-V's values with no outer waters were 0.47 V off on average (83% of their mean size), with a mean error of +0.43. The other methods' average misses were: PBE0-D3(BJ) 0.36, r²SCAN-D4 0.27, LC-ωPBE-D3(BJ) 0.44, CCSD(T) 0.29 (on 12). Between like-charged cases that differ only in the ion or the ligand, the 104 changes were off by 29% of their measured mean size, and 99% of the 83 of 0.2 V or more had the right sign. Within one oxidation state, the 46 changes were off by 18% of their measured mean size, and 100% of the 35 of 0.2 V or more had the right sign. The check of ωB97M-V, whose marks were 0.3 V, 50% and 85%, was missed."], "members": [{"member": "q = 0", "note": "[PtCl(OH)₃(H₂O)₂] + 2 H⁺ + 2 e⁻ ⇌ [PtCl(OH)(H₂O)₂] + 2 H₂O.", "ωB97M-V": 1.15, "PBE0-D3(BJ)": 1.1, "r²SCAN-D4": 0.82, "LC-ωPBE-D3(BJ)": 1.14, "CCSD(T)": 1.13}, {"member": "q = −1", "note": "[PtCl(OH)₄(H₂O)]⁻ + 2 H⁺ + 2 e⁻ ⇌ [PtCl(OH)₂(H₂O)]⁻ + 2 H₂O.", "ωB97M-V": 1.07, "PBE0-D3(BJ)": 1.02, "r²SCAN-D4": 0.76, "LC-ωPBE-D3(BJ)": 1.05, "CCSD(T)": 1.04}, {"member": "q = −2", "note": "[PtCl(OH)₅]²⁻ + 2 H⁺ + 2 e⁻ ⇌ [PtCl(OH)₃]²⁻ + 2 H₂O.", "ωB97M-V": 0.95, "PBE0-D3(BJ)": 0.91, "r²SCAN-D4": 0.65, "LC-ωPBE-D3(BJ)": 0.93, "CCSD(T)": 0.92}], "agreement": {"margin": 0.05, "all methods": {"on_each_member's_sign": {"agree": 3, "disagree": 0}, "on_each_pair's_order": {"agree": 3, "disagree": 0}}, "PBE0-D3(BJ) against ωB97M-V": {"on_each_member's_sign": {"agree": 3, "disagree": 0}, "on_each_pair's_order": {"agree": 3, "disagree": 0}, "mean_difference": -0.0467, "mean_absolute_difference_as_percent_of_the_mean_size": 4.4, "mean_absolute_difference_in_changes_between_members_as_percent_of_their_mean_size": 5.0}, "r²SCAN-D4 against ωB97M-V": {"on_each_member's_sign": {"agree": 3, "disagree": 0}, "on_each_pair's_order": {"agree": 3, "disagree": 0}, "mean_difference": -0.313, "mean_absolute_difference_as_percent_of_the_mean_size": 29.7, "mean_absolute_difference_in_changes_between_members_as_percent_of_their_mean_size": 15.0}, "LC-ωPBE-D3(BJ) against ωB97M-V": {"on_each_member's_sign": {"agree": 3, "disagree": 0}, "on_each_pair's_order": {"agree": 3, "disagree": 0}, "mean_difference": -0.0167, "mean_absolute_difference_as_percent_of_the_mean_size": 1.6, "mean_absolute_difference_in_changes_between_members_as_percent_of_their_mean_size": 5.0}, "CCSD(T) against ωB97M-V": {"on_each_member's_sign": {"agree": 3, "disagree": 0}, "on_each_pair's_order": {"agree": 3, "disagree": 0}, "mean_difference": -0.0267, "mean_absolute_difference_as_percent_of_the_mean_size": 2.5, "mean_absolute_difference_in_changes_between_members_as_percent_of_their_mean_size": 5.0}}}]}